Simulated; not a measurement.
{"formula": "ScNi2Ge2Si", "space_group": "I4/mmm", "property": "plasma frequency and Fermi velocity", "method": {"name": "r²SCAN", "program": "The DFT code and BoltzTraP2 26.3.1", "known_error": "In our tests on 28 metals, its plasma frequencies missed the measured ones by 13% in the median and were mostly too high, most of all in the magnets Fe and FeSn, at 1.7 and 2.6 times the measured."}, "notes": ["BoltzTraP2 interpolated the bands from 741 irreducible k-points. The sums over the Fermi surface are at 300 K, without spin–orbit coupling. The plasma frequency is Drude's, unscreened. All electrons are taken to have one mean free path λ, which isn't calculated. Correlations that make electrons heavier are left out."], "values": {"plasma_frequency_eV": 4.46, "rms_fermi_velocity_1e5_m_per_s": 4.94, "resistivity_times_mean_free_path_1e-16_ohm_m2": 12.9, "lowest_plasma_frequency_eV": 3.74, "highest_plasma_frequency_eV": 4.78, "resistivity_times_mean_free_path_along_best_axis_1e-16_ohm_m2": 11.1, "resistivity_times_mean_free_path_along_worst_axis_1e-16_ohm_m2": 19.1}, "structure": {"cell": {"a": 3.916, "c": 23.475}, "sites": [["Sc", "4e", 0, 0, 0.1561], ["Ni", "4d", 0, 0.5, 0.25], ["Ni", "4e", 0, 0, 0.3961], ["Ge", "8g", 0, 0.5, 0.0532], ["Si", "4e", 0, 0, 0.3016]], "relaxed_in": "r²SCAN", "starting_structure": "a calculated one, made by putting other elements into a structure from the Materials Project or the Crystallography Open Database and relaxing it with the learned potential PET-OMat"}, "ground_state": {"method": "r²SCAN", "program": "dft", "energy_above_hull_meV_per_atom": 45, "magnetic_order": "none"}, "notes_on_the_results": {"notes": ["The plasma frequency is 4.78 eV in the ab plane and 3.74 along c, with a root mean square of 4.46. On their own k-mesh, these sums have 0.47 states per eV and atom at the Fermi level.", "The resistivity times λ is 11.1 × 10⁻¹⁶ Ω m² in the ab plane and 19.1 along c, with a harmonic mean of 12.9."]}, "run_times": {"this_property": ["r²SCAN single point with band energies (12 atoms, 256 k-points, bands at 51 k-points): 18 s on 4 vCPUs (AMD EPYC).", "r²SCAN single point with band energies, 6 runs (12 atoms, 256 k-points): from 9 s (bands at 119 k-points) to 35 s (bands at 741 k-points) on 16 vCPUs (AMD EPYC), summing to 2.0 min.", "BoltzTraP2, band interpolation and Boltzmann transport, 4 runs (12 atoms, 7 bands): from 5 s (119 irreducible k-points) to 10 s (741 irreducible k-points) on 4 vCPUs (AMD EPYC), summing to 28 s.", "Together these used 36 vCPU-minutes."]}}